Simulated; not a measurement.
{"material": "amorphous SiO₂/largely crystalline HfO₂ with an oxide layer of 75% Ce and 25% Gd", "family": "dipole layers between amorphous silica and largely crystalline hafnia", "design": {"dopant": "Ce", "codopant": "Gd", "share": 25}, "added_cations_1e14_per_cm2": {"Ce": 5.44, "Gd": 1.81}, "method": "Learned potentials made this structure. NEP89 quenched the two films, and PET-MAD relaxed them, and then, with every mass set to 25 u, melted the middle of the stack at 5000 K, held it at 3200 K for 4.5 ps, cooled it to 1400 K in 9 ps and then to 100 K, and relaxed it. r²SCAN in VASP at 420 eV (PAW, Γ point, dipole correction) then relaxed it for up to 12 steps, towards 0.12 eV/Å. Atoms tagged 0 stayed where the potentials put them, and those tagged 2 moved as one body. A threshold shift is the vacuum step of a blank, which is the same stack with a layer of HfO₂, less this stack's. The learned potential is poor for open 4f shells, so it melted Y in place of Gd, and only the DFT relaxation tells the two apart. There Gd is trivalent, with its 4f electrons held in the core, so their levels are left out of the gap. Our DFT code has no PAW file of Eu, Gd or Yb with 4f in the core, so VASP calculated these cells. The undoped ones are our DFT code's.", "check_against_measurements": "This method missed its check: for six elements, differences between mean shifts were 0.32 V off, where 0.25 was allowed and predicting no change gives 0.44. That supports a large change's direction, and not its size. The other quantities are unchecked. No measured shift was compared for Ce. Measured with Gd alone, in other stacks: about −0.35 V from a cap of unknown dose, though +0.11 V without the gate's silicon overlayer (Caraveo-Frescas et al., Applied Physics Letters, 2012).", "limits": "There is no silicon channel, gate metal or fixed charge, and the layer was put at the interface by hand. The potentials have no explicit long-range electrostatics. PET-MAD's energies favour large dipoles more than r²SCAN's do, so it probably exaggerates differences between layers. The slab's free faces can set its gap. The melt's height is fixed by an assumed volume for each oxide, which the added thickness mostly repeats.", "note": "This is one small glass. Its step scatters from glass to glass by 0.6 to 1.2 V, depending on the layer, so only the mean of many is a prediction. A state's shares are of its weight inside VASP's PAW spheres, and another division would give other shares.", "zero_of_the_shifts": "The blank only adds HfO₂ to HfO₂, which should shift nothing, yet its vacuum step lies 0.26 ± 0.05 V from that of the stack with no layer, for an unknown cause. So the zero of these shifts is unsure by about that much, and those from the blank were mostly more negative than the measured ones.", "threshold_shift_of_all_cells_V": {"mean": -0.508, "standard_error": 0.065, "cells": 121, "mean_from_the_stack_with_no_layer": -0.233}, "r2SCAN": {"vacuum_step_hafnia_less_silica_eV": -1.055, "slab_gap_eV": 1.118, "highest_filled_state_shares": {"O": 0.95, "Si": 0.0, "Hf": 0.05, "Ce": 0.0, "Gd": 0.0}, "lowest_empty_state_shares": {"O": 0.01, "Si": 0.0, "Hf": 0.0, "Ce": 0.99, "Gd": 0.0}, "threshold_shift_V": -0.948, "largest_force_left_eV_per_angstrom": 0.174, "dopants": {"Ce": {"effective_coordination_number": 5.28, "oxygen_bond_angstrom": 2.259, "share_of_its_oxygens_on_Si": 0.63, "share_of_its_oxygens_on_Hf": 0.43}, "Gd": {"effective_coordination_number": 4.6, "oxygen_bond_angstrom": 2.253, "share_of_its_oxygens_on_Si": 0.67, "share_of_its_oxygens_on_Hf": 0.33}}, "Si_O_Si_bridges": 38, "oxygens_on_one_Si": 21, "O_O_bonds": 0}, "structure_from_the_learned_potentials": {"cell_angstrom": [10.5, 10.5, 30.0], "elements": "O O Si O Si Si Si O O O O Si O O O O O O O Si O Si O Si O Si Si O O Si O Si O O O O O Si O O Si O Si Si O O Si O O O O Si Si O O O Si O Si O O O O O O O O Si O Si Si O Hf O O Hf O Hf O O Hf O Hf O O O O O Hf Hf O O Hf O O O O Hf O O Hf O O O O O O O Hf Hf O O O O Hf O Hf O Hf Hf O O Hf Hf Hf O O Hf O O Hf O Hf O O O O Hf O Hf O O O O O O O Ce O O O Gd Ce O Gd Ce O Ce O O O Ce O O O O Ce", "tags": "01110001101101101001010101101101101111000100010111111011000110001001110122111111122221211221121121211211112212212122222112221121222221112211212111111111111111111111111", "positions_angstrom": [[1.367, 3.552, 9.14], [0.666, 4.975, 11.141], [6.853, 4.949, 9.656], [3.299, 4.891, 10.412], [2.68, 0.043, 7.345], [1.785, 3.06, 7.644], [7.221, 2.867, 6.029], [8.827, 4.962, 17.359], [8.922, 9.981, 11.14], [1.906, 1.447, 7.577], [9.408, 0.967, 9.377], [5.712, 6.764, 15.923], [5.672, 4.278, 8.732], [1.205, 5.146, 13.59], [4.272, 5.641, 12.775], [3.459, 10.0, 8.691], [0.286, 9.232, 15.7], [0.466, 3.497, 6.718], [2.461, 7.602, 8.67], [0.624, 7.878, 14.862], [6.526, 1.433, 5.627], [1.467, 5.112, 15.196], [8.234, 2.994, 7.381], [8.021, 0.339, 10.036], [9.153, 5.465, 6.651], [4.629, 4.998, 11.341], [7.499, 1.58, 14.247], [6.089, 9.77, 6.861], [1.463, 1.327, 13.826], [4.696, 0.264, 14.831], [8.081, 5.749, 8.969], [10.314, 10.434, 10.33], [10.364, 2.938, 12.57], [5.876, 3.805, 6.242], [4.486, 9.927, 13.453], [9.098, 5.126, 13.082], [5.876, 5.811, 10.653], [1.902, 4.073, 10.57], [10.291, 7.312, 7.964], [7.688, 7.738, 7.439], [4.943, 3.433, 7.552], [8.881, 0.85, 14.335], [8.811, 6.591, 7.772], [9.366, 3.856, 6.498], [3.839, 0.305, 6.197], [3.774, 8.324, 10.844], [5.399, 0.698, 6.594], [2.221, 2.85, 11.613], [6.83, 1.338, 10.479], [1.516, 8.936, 18.037], [9.58, 2.439, 16.872], [0.029, 4.564, 12.591], [6.64, 2.679, 11.359], [5.242, 8.067, 8.651], [7.528, 3.801, 10.599], [9.644, 7.19, 14.954], [3.756, 8.474, 9.223], [8.5, 3.417, 5.109], [6.584, 8.789, 8.029], [3.96, 9.939, 16.029], [6.866, 6.519, 19.206], [1.533, 9.385, 7.048], [3.312, 3.668, 7.342], [7.314, 9.8, 9.078], [4.075, 1.795, 14.815], [0.505, 9.265, 9.441], [5.182, 1.82, 7.784], [10.14, 3.856, 17.427], [6.337, 0.618, 14.969], [1.117, 1.878, 12.383], [1.046, 8.33, 8.227], [0.847, 0.669, 11.306], [8.502, 9.679, 23.357], [5.004, 0.615, 24.884], [8.26, 0.144, 17.409], [1.652, 0.142, 19.225], [1.51, 9.392, 20.949], [5.076, 5.485, 19.291], [8.52, 9.339, 21.266], [3.703, 9.268, 19.111], [10.271, 2.502, 20.791], [10.25, 5.547, 23.075], [1.498, 4.428, 23.361], [3.252, 0.291, 23.072], [3.25, 5.538, 23.066], [3.137, 6.616, 19.074], [10.252, 0.296, 23.064], [4.982, 9.396, 21.272], [1.608, 5.346, 19.526], [6.752, 7.014, 24.457], [1.5, 0.613, 24.885], [4.969, 6.861, 20.811], [5.148, 0.195, 19.548], [1.497, 3.055, 24.835], [8.419, 4.157, 21.238], [10.304, 0.891, 19.379], [4.997, 3.057, 24.839], [8.469, 5.308, 19.537], [3.25, 3.013, 22.879], [7.385, 3.001, 15.111], [6.786, 2.805, 20.826], [8.499, 5.867, 24.891], [1.563, 6.717, 15.721], [1.518, 4.131, 21.131], [10.306, 6.246, 19.306], [3.34, 1.325, 19.26], [10.25, 8.27, 22.878], [6.751, 8.268, 22.874], [6.77, 7.941, 20.762], [10.252, 7.017, 24.463], [5.001, 5.865, 24.88], [6.926, 1.363, 19.344], [10.252, 3.02, 22.877], [1.223, 4.226, 17.819], [3.252, 7.012, 24.454], [3.251, 8.264, 22.87], [10.253, 1.763, 24.459], [6.753, 0.296, 23.067], [6.752, 1.761, 24.462], [3.329, 2.751, 20.802], [6.69, 9.313, 19.307], [8.502, 0.613, 24.885], [1.501, 9.678, 23.356], [3.252, 1.762, 24.463], [10.224, 7.865, 20.695], [5.052, 4.198, 21.196], [8.501, 8.309, 24.83], [3.242, 8.029, 20.738], [5.0, 8.306, 24.828], [8.503, 3.055, 24.832], [5.001, 4.424, 23.36], [6.752, 5.543, 23.069], [8.502, 4.43, 23.362], [1.698, 1.187, 17.287], [8.528, 1.566, 21.106], [8.519, 6.805, 21.038], [1.503, 8.307, 24.829], [5.002, 9.678, 23.356], [9.797, 3.617, 19.164], [8.494, 0.008, 19.567], [1.503, 5.866, 24.886], [2.84, 4.313, 15.475], [6.746, 3.016, 22.881], [9.482, 8.749, 18.986], [6.696, 3.976, 19.12], [1.596, 1.624, 20.927], [4.546, 7.514, 15.071], [3.638, 8.044, 12.967], [0.07, 4.426, 15.702], [1.542, 6.873, 21.019], [7.18, 7.412, 16.151], [8.846, 8.654, 16.872], [3.331, 2.497, 17.216], [5.186, 3.435, 11.636], [0.184, 0.978, 15.527], [7.042, 2.104, 17.225], [5.063, 1.629, 21.028], [3.169, 8.21, 17.136], [5.208, 1.119, 17.604], [3.473, 4.008, 19.158], [6.16, 5.468, 14.99], [8.442, 5.356, 15.104], [6.964, 2.174, 12.842], [1.548, 8.16, 13.573], [4.95, 6.408, 17.325], [5.162, 3.498, 16.589], [4.813, 3.803, 14.437]]}, "structure_after_r2SCAN": {"cell_angstrom": [10.5, 10.5, 30.0], "elements": "O O Si O Si Si Si O O O O Si O O O O O O O Si O Si O Si O Si Si O O Si O Si O O O O O Si O O Si O Si Si O O Si O O O O Si Si O O O Si O Si O O O O O O O O Si O Si Si O Hf O O Hf O Hf O O Hf O Hf O O O O O Hf Hf O O Hf O O O O Hf O O Hf O O O O O O O Hf Hf O O O O Hf O Hf O Hf Hf O O Hf Hf Hf O O Hf O O Hf O Hf O O O O Hf O Hf O O O O O O O Ce O O O Gd Ce O Gd Ce O Ce O O O Ce O O O O Ce", "tags": "01110001101101101001010101101101101111000100010111111011000110001001110122111111122221211221121121211211112212212122222112221121222221112211212111111111111111111111111", "positions_angstrom": [[1.367, 3.552, 9.14], [0.792, 4.988, 11.154], [6.871, 4.934, 9.639], [3.391, 4.833, 10.441], [2.68, 0.043, 7.345], [1.785, 3.06, 7.644], [7.221, 2.867, 6.029], [9.283, 5.31, 17.408], [8.914, 9.933, 11.155], [1.906, 1.447, 7.577], [9.416, 0.959, 9.432], [6.044, 6.92, 15.886], [5.672, 4.278, 8.732], [1.469, 5.186, 13.564], [4.415, 5.649, 12.819], [3.459, 10.0, 8.691], [0.645, 9.308, 15.78], [0.466, 3.497, 6.718], [2.461, 7.602, 8.67], [0.938, 7.997, 14.872], [6.526, 1.433, 5.627], [1.806, 5.233, 15.154], [8.234, 2.994, 7.381], [8.024, 0.311, 10.058], [9.153, 5.465, 6.651], [4.705, 4.977, 11.38], [7.725, 1.675, 14.235], [6.089, 9.77, 6.861], [1.621, 1.384, 13.877], [4.91, 0.406, 14.826], [8.081, 5.749, 8.969], [10.32, 10.41, 10.374], [10.504, 2.994, 12.65], [5.876, 3.805, 6.242], [4.584, 10.083, 13.447], [9.333, 5.233, 13.144], [5.928, 5.796, 10.667], [1.973, 4.034, 10.558], [10.291, 7.312, 7.964], [7.688, 7.738, 7.439], [4.943, 3.433, 7.552], [9.121, 0.999, 14.432], [8.811, 6.591, 7.772], [9.366, 3.856, 6.498], [3.839, 0.305, 6.197], [3.828, 8.334, 10.842], [5.399, 0.698, 6.594], [2.278, 2.776, 11.554], [6.827, 1.308, 10.502], [1.913, 9.12, 18.143], [9.808, 2.746, 16.88], [0.231, 4.612, 12.632], [6.743, 2.671, 11.355], [5.242, 8.067, 8.651], [7.584, 3.782, 10.544], [9.986, 7.279, 14.948], [3.756, 8.474, 9.223], [8.5, 3.417, 5.109], [6.584, 8.789, 8.029], [4.247, 10.093, 16.065], [7.316, 6.736, 19.209], [1.533, 9.385, 7.048], [3.312, 3.668, 7.342], [7.314, 9.8, 9.078], [4.305, 1.941, 14.868], [0.505, 9.265, 9.441], [5.182, 1.82, 7.784], [10.523, 4.112, 17.456], [6.552, 0.693, 14.876], [1.198, 1.868, 12.426], [1.046, 8.33, 8.227], [0.808, 0.643, 11.402], [8.971, 9.882, 23.334], [5.473, 0.817, 24.861], [8.769, 0.325, 17.404], [2.096, 0.358, 19.301], [1.972, 9.602, 20.983], [5.54, 5.686, 19.315], [8.967, 9.554, 21.261], [4.142, 9.481, 19.106], [10.706, 2.72, 20.795], [10.719, 5.75, 23.053], [1.967, 4.63, 23.338], [3.721, 0.494, 23.05], [3.72, 5.741, 23.043], [3.603, 6.828, 19.08], [10.721, 0.499, 23.042], [5.455, 9.609, 21.246], [2.085, 5.561, 19.547], [7.221, 7.217, 24.435], [1.969, 0.816, 24.862], [5.434, 7.083, 20.794], [5.599, 0.394, 19.543], [1.967, 3.258, 24.812], [8.879, 4.358, 21.233], [10.75, 1.106, 19.41], [5.466, 3.259, 24.816], [8.923, 5.538, 19.571], [3.719, 3.215, 22.856], [7.561, 3.12, 15.06], [7.248, 3.008, 20.814], [8.968, 6.069, 24.868], [1.937, 6.84, 15.648], [1.972, 4.332, 21.119], [10.774, 6.434, 19.362], [3.777, 1.532, 19.27], [10.72, 8.472, 22.855], [7.22, 8.471, 22.852], [7.236, 8.162, 20.758], [10.721, 7.22, 24.44], [5.47, 6.068, 24.857], [7.387, 1.558, 19.336], [10.721, 3.223, 22.854], [1.624, 4.427, 17.85], [3.721, 7.214, 24.431], [3.72, 8.467, 22.847], [10.722, 1.966, 24.436], [7.222, 0.498, 23.044], [7.221, 1.964, 24.44], [3.783, 2.956, 20.802], [7.158, 9.522, 19.281], [8.972, 0.816, 24.862], [1.97, 9.881, 23.334], [3.721, 1.964, 24.44], [10.692, 8.06, 20.722], [5.516, 4.412, 21.168], [8.97, 8.511, 24.808], [3.716, 8.239, 20.737], [5.47, 8.509, 24.805], [8.972, 3.258, 24.81], [5.47, 4.626, 23.337], [7.221, 5.746, 23.046], [8.971, 4.633, 23.34], [2.05, 1.387, 17.353], [8.974, 1.779, 21.104], [8.972, 7.023, 21.041], [1.973, 8.51, 24.806], [5.472, 9.88, 23.334], [10.178, 3.819, 19.156], [8.959, 0.224, 19.59], [1.972, 6.068, 24.864], [3.18, 4.449, 15.459], [7.215, 3.219, 22.859], [9.926, 8.938, 19.038], [7.15, 4.185, 19.102], [2.045, 1.841, 20.934], [4.88, 7.691, 15.051], [3.884, 8.129, 12.98], [0.429, 4.59, 15.74], [2.029, 7.08, 21.012], [7.531, 7.537, 16.066], [9.188, 8.753, 16.973], [3.663, 2.704, 17.262], [5.31, 3.436, 11.725], [0.423, 1.081, 15.67], [7.442, 2.284, 17.243], [5.524, 1.85, 20.99], [3.513, 8.366, 17.176], [5.632, 1.27, 17.604], [3.906, 4.226, 19.167], [6.463, 5.622, 14.941], [8.746, 5.501, 15.155], [7.263, 2.222, 12.79], [1.811, 8.298, 13.555], [5.352, 6.563, 17.311], [5.491, 3.686, 16.592], [5.154, 3.92, 14.462]]}, "run_times": ["melt and quench of 2 cells with the learned potential PET-MAD, 64 runs (167 atoms): 2,707 to 6,148 s each on 4 vCPUs (AMD EPYC, Intel Xeon).", "r²SCAN relaxation in VASP, 127 runs (167 atoms): 1,610 to 22,745 s each on 16 vCPUs (AMD EPYC, Intel Xeon).", "HSE06 single point in VASP, 4 runs (167 atoms): 1,684 to 2,945 s each on 16 vCPUs (AMD EPYC, Intel Xeon).", "r²SCAN relaxation in VASP, with no result as it passed its time limit: 24,004 s on 16 vCPUs (Intel Xeon)."]}